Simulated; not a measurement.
{"formula": "MnW2Se2S4", "space_group": "Pc", "property": "magnetic ground state among collinear orders", "method": {"name": "r²SCAN+rVV10", "program": "dft", "known_error": "On insulators without a U in our tests, it told rightly whether a magnet has a net moment or is an antiferromagnet in 124 of 135, missed measured ordered moments by 0.4 μB on average, and gave an order to 9 of 22 that really have none. Its competing phases and elements may have used any of our builds. Put on one zero, their energies agreed within 0.13 meV per atom in nine of ten, but about one magnetic run in fifty ended in another state."}, "notes": ["The moments are spins alone, and a site's is that within a sphere whose radius is about 0.4 of its atom's shortest bond.", "A label such as Se2 counts that element's sites, in the structure's order.", "The values with spin–orbit coupling rest on a further run, with no atom moved and the spins started along c. All the others leave it out."], "caution": "Some of these results are doubtful; see the notes after them.", "structure": {"cell": {"a": 18.924, "b": 3.215, "c": 5.59, "beta": 95.69}, "sites": [["Mn", "2a", 0, 0.2362, 0], ["W", "2a", 0.3352, 0.2501, 0.4451], ["W", "2a", 0.6648, 0.2501, 0.2221], ["Se", "2a", 0.0825, 0.2597, 0.3613], ["Se", "2a", 0.9177, 0.2592, 0.306], ["S", "2a", 0.2531, 0.2498, 0.0844], ["S", "2a", 0.4173, 0.2499, 0.1395], ["S", "2a", 0.5827, 0.2499, 0.5277], ["S", "2a", 0.7469, 0.2498, 0.5828]], "relaxed_in": "r²SCAN+rVV10", "starting_structure": "a calculated one from the Alexandria database"}, "values": {"magnetic_order": "antiferromagnetic", "kind_of_order_is_decided_in_this_method": true, "net_moment_μB_per_formula_unit": 0.0, "site_moments_μB": {"Mn": [2.75, -2.75], "Se2": [0.04, -0.04], "Se1": [0.04, -0.04]}, "with_spin_orbit": {"sizes_of_spin_moments_μB": {"Mn": 2.75}}, "without_it_on_the_same_k_points": {"sizes_of_spin_moments_μB": {"Mn": 2.75}}}, "ground_state": {"method": "r²SCAN+rVV10", "program": "dft", "energy_above_hull_meV_per_atom": 76}, "notes_on_the_results": {"notes": ["By their coarse meshes of k-points, the list's energies can be several meV off.", "The runs in the list of orders had another structure, spin state or filling of the orbitals than the ground state, so their energies don't measure the coupling of its spins.", "The crystal's relaxation began in space group P3m1 with 9 atoms in the primitive cell, and didn't keep that symmetry.", "Spins are opposed in all of the Mn–Mn pairs at 3.18 Å and in all at 3.22 Å. The spins form (110) layers 1.5 to 1.7 Å apart, two up and two down.", "This is the lowest state found from 16 collinear starts. The list's distances and energies, per Mn, are from rougher runs with fewer k-points, on one structure from earlier in the search, far from the final one. With the two compared states relaxed and with the full k-points, this state lies 157 meV per Mn below parallel spins.", "Parallel spins gain 54 meV per Mn by a distortion that changes the crystal's symmetry, to which an opposed order led, and the comparison allows for that.", "The ground state's band edges weren't searched for again with spin–orbit coupling, so its gap with that may be too wide.", "Calculated moments can open a gap as narrow as this crystal's in one that is really a metal, as r²SCAN's do in TaSe₂, though a real gap may also be wider."]}}